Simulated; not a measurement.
{"reaction": "HfF2Cl2 → HfF2Cl + Cl", "what": "Loss of Cl from dichlorodifluorohafnium as a radical, in the gas", "about": "Each species is calculated as one uncharged molecule in vacuum, in its lowest form found, whatever its form in a real solid, liquid or vapour. Molecules are chosen to fill series, and some have never been made.", "series": ["Loss of Cl from MF2Cl2 as a radical, in the gas", "Loss of Cl from HfCl2Z2 as a radical, in the gas", "Loss of Cl from HfClₙF₄₋ₙ as a radical, in the gas"], "method": {"program": "The DFT code, in Gaussian basis sets, with all electrons and scalar relativity (X2C).", "structures": "Shapes, conformers and spins were searched with the learned potential OrbMol-v2. The lowest few of each spin were then relaxed in PBE0-D3(BJ), which also gave the harmonic vibrations. That used x2c-TZVPPall on C and H, and the energies' basis on other atoms.", "energies": "Single points on those structures, each with a search for lower electronic states, in x2c-TZVPPall (quadruple zeta from K on) with added diffuse functions, and with no counterpoise correction. Open shells are unrestricted, and so is a singlet where that lowers it. Each species has the spin that is lowest in ωB97M-V, which is the main method. ωB97M(2) is a double hybrid. Its second-order term can fail badly for a partly filled d shell, above all in the first row.", "CCSD(T)": "On restricted Hartree–Fock orbitals, in x2c-TZVPPall, plus MP2's change on going to x2c-QZVPPall with added diffuse functions. Hf to Hg instead have cc-pwCVTZ-PP and cc-pwCVQZ-PP, with core potentials. The valence is correlated, with any shells just under it, and the rest is frozen. It isn't extrapolated to a complete basis.", "thermal_terms": "An ideal gas at 1 bar, of rigid rotors with PBE0-D3(BJ)'s unscaled harmonic vibrations. The entropy of modes under about 100 cm⁻¹ is damped by Grimme's formula. Only one conformer counts, so entropies and free energies of floppy molecules are rough. All the methods share these terms, and the spin–orbit shift.", "charges_and_bond_orders": "Intrinsic charges and spin populations come from the DFT code's own form of intrinsic atomic orbitals, and bond orders are Wiberg–Mayer indices in similar orbitals.", "spin_orbit_coupling": "Its shift is that of self-consistent two-component PBE0, in a triple-zeta basis with spin–orbit core potentials on heavy atoms. A light degenerate radical has its first-order lowering instead, and a free F, Cl or Br atom has its hydride's shift plus that lowering (an atom's from the DFT code's built-in PBE atom)."}, "check_against_measurements": "This reaction counts as unchecked, as the check had too few cases like it. On 30 measured transition metals' bond enthalpies (nearly all to F, Cl or methyl, and none of them to Zr or Hf), ωB97M-V is off by a mean of 18 kJ/mol (4.8%), and passes the marks that were set beforehand.", "check_of_the_search": "Of 139 random reactions that were searched again, with 2.5 times the effort and other random starts, 0 of 263 species and 2 of 32 saddles came out over 4 kJ/mol lower. The largest fall in a barrier was 41 kJ/mol (13%). The reaction enthalpies moved by a mean of 0.1 kJ/mol (0.04%). That leaves out 1 whose repeat hadn't ended.", "products_less_reactants": {"enthalpy_at_298_K_kJ_per_mol": {"ωB97M-V": 509.6, "PBE0-D3(BJ)": 502.2, "r²SCAN-D4": 509.0, "ωB97M(2)": 505.9, "CCSD(T)": 506.9}, "agreement": "The 5 values agree on its sign. They span 7 kJ/mol, or 1% of ωB97M-V's.", "its_parts_kJ_per_mol": {"ωB97M-V electronic energy": 515.8, "spin–orbit shift": -3.8, "PBE0-D3(BJ) zero-point energy": -4.7, "heating to 298 K": 2.4}, "PBE0-D3(BJ)_entropy_at_298_K_J_per_mol_K": 138, "ωB97M-V_Gibbs_energy_at_1_bar_kJ_per_mol": {"298 K": 468, "500 K": 441, "700 K": 413}, "D3(BJ)_dispersion's_part_of_PBE0's_value_kJ_per_mol": 5.1}, "the_broken_bond_in_PBE0-D3(BJ)": {"ligand": "Cl", "distances_Å": {"Hf–Cl": 2.317}, "bond_order": 1.04, "relaxed_force_constant_N_per_m": 257, "ligand's_intrinsic_charge_e": -0.35, "ligand's_Bader_charge_e": -0.63, "electronic_energy_to_part_the_unrelaxed_fragments_kJ_per_mol": 531, "their_relaxation_afterwards_kJ_per_mol": {"the rest": -24, "the ligand": 0}}, "ceilings_on_the_rate": {"method": "A rough ceiling, as no path was searched: the equilibrium constant, times the rate at which the two products would rejoin if every collision of hard spheres 5 Å across did so, and at most kT/h. A barrier to rejoining, a change of spin or the need to line up makes the real rate lower, perhaps by powers of ten. It's the forward rate alone, in the high-pressure limit, so a small molecule at a reactor's pressure can be far slower, and a surface far faster. The rates aren't checked against measurements, and an error of 10 kJ/mol changes one 8-fold at 300 °C. The methods share their entropies, whose error can be tenfold too, and isn't in the spread.", "200 °C": {"log10_of_the_rate_per_s": {"ωB97M-V": -39.2, "PBE0-D3(BJ)": -38.4, "r²SCAN-D4": -39.1, "ωB97M(2)": -38.8, "CCSD(T)": -38.9}, "spread_across_methods_in_powers_of_ten": 0.8, "in_ωB97M-V": {"set_by": "the products' parting", "ΔH_kJ_per_mol": 510, "log10_of_the_prefactor_of_exp(−ΔH/RT)_per_s": 17.0}}, "300 °C": {"log10_of_the_rate_per_s": {"ωB97M-V": -29.4, "PBE0-D3(BJ)": -28.8, "r²SCAN-D4": -29.4, "ωB97M(2)": -29.1, "CCSD(T)": -29.2}, "spread_across_methods_in_powers_of_ten": 0.7, "in_ωB97M-V": {"set_by": "the products' parting", "ΔH_kJ_per_mol": 509, "log10_of_the_prefactor_of_exp(−ΔH/RT)_per_s": 17.0}}, "400 °C": {"log10_of_the_rate_per_s": {"ωB97M-V": -22.6, "PBE0-D3(BJ)": -22.0, "r²SCAN-D4": -22.5, "ωB97M(2)": -22.3, "CCSD(T)": -22.4}, "spread_across_methods_in_powers_of_ten": 0.6, "in_ωB97M-V": {"set_by": "the products' parting", "ΔH_kJ_per_mol": 509, "log10_of_the_prefactor_of_exp(−ΔH/RT)_per_s": 16.9}}}, "species": [{"species": "HfF2Cl2", "name": "dichlorodifluorohafnium", "formula": "Cl2F2Hf", "spin": "singlet", "starts_relaxed": {"by the learned potential": 16, "by DFT, until clearly higher": 3}, "in_PBE0-D3(BJ)": {"bonds_to_the_centre": [{"ligand": "F", "count": 2, "distances_Å": {"Hf–F": 1.876}, "bond_order": 0.88, "relaxed_force_constant_N_per_m": 447, "ligand's_intrinsic_charge_e": -0.47}, {"ligand": "Cl", "count": 2, "distances_Å": {"Hf–Cl": 2.317}, "bond_order": 1.04, "relaxed_force_constant_N_per_m": 257, "ligand's_intrinsic_charge_e": -0.35}], "angles_degrees": {"Cl–Hf–Cl": [111], "Cl–Hf–F": [109, 110], "F–Hf–F": [108]}, "centre's_charge_e": {"intrinsic": 1.63, "Bader": 2.63}, "dipole_moment_D": 0.11, "highest_filled_level_eV": -9.83, "orbital_gap_eV": 8.23, "zero_point_energy_kJ_per_mol": 16.8, "entropy_at_298_K_J_per_mol_K": 364, "strongest_harmonic_infrared_bands_[cm⁻¹,km/mol]": [[150, 10], [171, 8], [394, 132], [669, 126], [680, 98]], "atoms_Å": "Hf 0.000 0.000 0.000; F 0.448 -1.820 0.077; F 0.081 0.542 -1.794; Cl 1.516 1.228 1.249; Cl -2.153 0.302 0.799"}}, {"species": "HfF2Cl", "name": "chlorodifluorohafnium", "formula": "ClF2Hf", "spin": "doublet", "⟨S²⟩_in_ωB97M-V": 0.751, "starts_relaxed": {"by the learned potential": 16, "by DFT, until clearly higher": 5}, "in_PBE0-D3(BJ)": {"bonds_to_the_centre": [{"ligand": "F", "count": 2, "distances_Å": {"Hf–F": 1.883}, "bond_order": 0.87, "relaxed_force_constant_N_per_m": 429, "ligand's_intrinsic_charge_e": -0.48}, {"ligand": "Cl", "count": 1, "distances_Å": {"Hf–Cl": 2.325}, "bond_order": 1.01, "relaxed_force_constant_N_per_m": 243, "ligand's_intrinsic_charge_e": -0.38}], "angles_degrees": {"Cl–Hf–F": [121], "F–Hf–F": [118]}, "centre's_charge_e": {"intrinsic": 1.35, "Bader": 2.12}, "centre's_intrinsic_spin_population": 1.03, "dipole_moment_D": 0.06, "highest_filled_level_eV": -6.11, "orbital_gap_eV": 3.53, "zero_point_energy_kJ_per_mol": 12.2, "entropy_at_298_K_J_per_mol_K": 337, "strongest_harmonic_infrared_bands_[cm⁻¹,km/mol]": [[110, 4], [155, 5], [382, 52], [662, 218]], "atoms_Å": "Hf 0.000 0.000 0.000; F 0.874 -1.092 -1.261; F 0.039 1.862 -0.278; Cl -1.089 -0.919 1.837"}}, {"species": "Cl", "name": "chlorine atom", "formula": "Cl", "smiles": "[Cl]", "spin": "doublet", "⟨S²⟩_in_ωB97M-V": 0.752}], "run_times": ["search over shapes, conformers and spins, with the learned potential OrbMol-v2, 2 runs (4 to 5 atoms): 13 to 15 s each on 4 vCPUs (AMD EPYC).", "PBE0-D3(BJ) relaxations and vibrations, in the DFT code, 3 runs (1 to 5 atoms): 5 to 750 s each on 4 vCPUs (AMD EPYC, Intel Xeon).", "single points in four functionals, with PBE0's charges and bond orders, in the DFT code, 3 runs (1 to 5 atoms): 7 to 85 s each on 4 vCPUs (AMD EPYC, Intel Xeon).", "PBE0 single points without and with spin–orbit coupling, in the DFT code, 3 runs (2 to 5 atoms): 3 to 44 s each on 4 vCPUs (AMD EPYC).", "CCSD(T) in a triple-zeta basis, and MP2 in a quadruple-zeta one, in the DFT code (5 atoms): 40 s on 16 vCPUs (AMD EPYC).", "CCSD(T) in a triple-zeta basis, and MP2 in a quadruple-zeta one, in the DFT code (4 atoms): 132 s on 8 vCPUs (AMD EPYC).", "CCSD(T) in a triple-zeta basis, and MP2 in a quadruple-zeta one, in the DFT code (1 atoms): 4 s on 4 vCPUs (AMD EPYC).", "PBE0-D3(BJ) single points of the two unrelaxed fragments, in the DFT code (4 atoms): 11 s on 4 vCPUs (AMD EPYC)."]}